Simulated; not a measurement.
{"formula": "Y3Au3Sb4", "space_group": "I-43d", "property": "self-trapping of a carrier as a small polaron", "of": {"carrier": "electron"}, "method": {"name": "r²SCAN supercell at one k-point, searched from several distortions in PBEsol, with the carrier's self-interaction avoided by taking its energy from an orbital of the distorted, neutral cell and its forces from a run with a twentieth of it", "program": "VASP 6.6.1, with our DFT code for the permittivities", "known_error": "In 34 cases in oxides and halides, of which only three were free holes, it agreed with measurement on whether a carrier traps itself."}, "notes": ["A starting distortion around a single atom was calculated for Y and Au, and for no other element.", "The values leave out spin–orbit coupling."], "caution": "The crystal's structure or ground state is in some doubt; see the notes after the results.", "structure": {"cell": {"a": 9.908}, "sites": [["Y", "12a", 0.375, 0, 0.25], ["Au", "12b", 0.875, 0, 0.25], ["Sb", "16c", 0.0867, 0.0867, 0.0867]], "relaxed_in": "r²SCAN", "starting_structure": "a measured one from the Crystallography Open Database"}, "values": {"trapping_energy_eV": 0.0}, "ground_state": {"method": "r²SCAN", "program": "our DFT code", "energy_above_hull_meV_per_atom": 0, "magnetic_order": "none"}, "notes_on_the_results": {"notes": ["The supercell has 60 atoms, and its images lie 9.9 Å apart. In that cell, at one mean-value k-point, away from Γ, VASP relaxed two starting distortions with PBEsol, in which none bound the electron, and then the likeliest of them with r²SCAN. In r²SCAN, at that k-point, the undistorted cell's lowest empty orbital is 53% on Y, 29% on Au and 18% on Sb, counting only what lies within spheres about the atoms, which would miss much of it if it is s-like.", "No self-trapped electron was found. From the likeliest starting structure it spread too far to count as localised in both functionals, even when the forces that it exerts on the atoms were artificially increased. So the trapping energy is given as 0. A large polaron, wider than the cell, isn't ruled out.", "The remaining notes are on the crystal's structure and ground state.", "Without spin–orbit coupling, a narrow gap in r²SCAN of a compound of Sb, Te, Hg or Tl can be too wide as well as too narrow."]}, "run_times": {"this_property": ["Our DFT code, r²SCAN single point (20 atoms, 3×3×3 k-mesh): 10 s on 4 vCPUs (AMD EPYC).", "Our DFT code, r²SCAN DFPT Γ-point phonons, permittivity and Born charges with their ground state (20 atoms, 4×4×4 k-mesh, further k-points of its own for the field's response): 4.9 min on 16 vCPUs (AMD EPYC)."]}}